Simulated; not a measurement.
{"formula": "Sc6RuIn3", "space_group": "P2_1/m", "property": "Bader charges", "method": {"name": "r²SCAN, with Bader's analysis of the density", "program": "our DFT code", "known_error": "In our tests on over 100 crystals, our DFT code's and VASP's mean charges of an element differed by 0.01 e in the median, and by about 0.3 e at most, in perchlorates, where our DFT code's match a calculation with all the electrons."}, "notes": ["Sites are numbered by element in the order of the structure's list, and are given only where an element's atoms differ by 0.05 e or more.", "A Bader charge is not an oxidation state: in a salt it's usually smaller, and in an alloy it also counts how the atoms share the space.", "Our own script averages the atoms' charges, and gives any maximum of the density on a bond between two like atoms of a non-metal or metalloid to those atoms.", "Electrons between the atoms, as in an electride, count as an atom's unless the density has a maximum there.", "The remaining notes are on the crystal's structure and ground state.", "r²SCAN can give a metal moments that are too large, or that the real one lacks, and can choose the wrong order."], "structure": {"cell": {"a": 8.613, "b": 4.939, "c": 10.598, "beta": 106.93}, "sites": [["Sc", "2e", 0.0475, 0.25, 0.4183], ["Sc", "2e", 0.2843, 0.25, 0.006], ["Sc", "2e", 0.3691, 0.25, 0.3309], ["Sc", "2e", 0.4094, 0.25, 0.6418], ["Sc", "2e", 0.6445, 0.25, 0.1755], ["Sc", "2e", 0.8072, 0.25, 0.8286], ["Ru", "2e", 0.5395, 0.25, 0.9044], ["In", "2e", 0.1085, 0.25, 0.7185], ["In", "2e", 0.7201, 0.25, 0.5217], ["In", "2e", 0.9826, 0.25, 0.1184]], "relaxed_in": "r²SCAN", "starting_structure": "a calculated one from the Alexandria database"}, "values": {"mean_charges_e": {"Sc": 1.29, "Ru": -2.84, "In": -1.63}, "charges_of_unlike_sites_e": {"Sc1": 1.28, "Sc2": 1.42, "Sc3": 1.1, "Sc4": 1.25, "Sc5": 1.41, "Sc6": 1.28, "In1": -1.39, "In2": -2.15, "In3": -1.36}, "mean_basin_volumes_Å3": {"Sc": 13.5, "Ru": 33.6, "In": 33.7}}, "ground_state": {"method": "r²SCAN", "program": "our DFT code", "energy_above_hull_meV_per_atom": 53, "magnetic_order": "antiferromagnetic"}, "run_times": {"this_property": ["Our DFT code, r²SCAN single point with Bader charges (40 atoms, 100 k-points, spin-polarised): 10 min on 16 vCPUs (Intel Xeon)."]}}